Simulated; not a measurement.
{"formula": "KSrCoH6", "space_group": "F-43m", "property": "point defect", "of": {"defect": "interstitial H"}, "method": {"name": "HSE06 supercell at one k-point, with the atoms held where r²SCAN left them after a search in PBEsol, and corrected for its size", "program": "VASP 6.6.1, with our DFT code for the band gap and the permittivities, and pydefect 0.10.1 for the correction"}, "notes": ["Charges from +1 to −1 were calculated, in a supercell of 72 atoms whose images lie 10.7 Å apart. There, at one mean-value k-point, away from Γ, VASP relaxed eleven defect structures with PBEsol, and then, with r²SCAN, the best at each charge that the defect held. A relaxation stops, often at its first step in the second functional, once it is predicted to gain under 4 meV more in the first or 8 meV in the second, and that gain is counted. One that runs out of steps may have up to 50 meV left. The size correction (after Kumagai and Oba) uses a static permittivity of 7.7.", "Only its likeliest places were calculated, so a lower one may have been missed. Only the nearest neighbours are listed, so longer bonds may be left out.", "HSE06 may make the gap of a non-magnetic compound of Co far too wide, as it does pyrite's by over 1 eV, so levels may lie nearer one edge or both than is given.", "The remaining notes are on the crystal's structure and ground state.", "The gap in r²SCAN is typically 20 to 30% too narrow, by our tests."], "structure": {"cell": {"a": 7.536}, "sites": [["K", "4a", 0, 0, 0], ["Sr", "4b", 0.5, 0.5, 0.5], ["Co", "4c", 0.25, 0.25, 0.25], ["H", "24g", 0.0448, 0.25, 0.25]], "relaxed_in": "r²SCAN", "starting_structure": "a calculated one, made by putting other elements into a structure from the Materials Project or the Crystallography Open Database and relaxing it with the learned potential PET-OMat"}, "values": {"host_band_gap_eV": 4.38, "stable_charges": [1, -1], "further_charges_may_be_stable": true, "transition_levels": [{"charges": "+1/-1", "above_valence_band_eV": 3.41, "below_conduction_band_eV": 0.96}]}, "ground_state": {"method": "r²SCAN", "program": "our DFT code", "energy_above_hull_meV_per_atom": 0, "magnetic_order": "none"}, "notes_on_the_results": {"notes": ["VASP then ran HSE06 on four of the defect's structures and on the perfect cell, with the atoms held. Those are the states that were stable in r²SCAN or might become so, and the hybrid hasn't tested any other charge. The valence-band top is the perfect cell's highest level, moved by r²SCAN's step from its k-point to the true top, and the gap of 4.4 eV is HSE06's by our DFT code.", "As the Fermi level rises through the gap, the defect's charge goes from +1 to −1. (+1/−1) lies 3.41 eV above the valence-band top and 0.96 eV below the conduction-band bottom. It takes more than one electron at once, but there the charge 0 lies 0.01 eV higher, so near that a negative U isn't shown.", "Counting from the valence-band top, the study from r²SCAN's energies, in the same gap, has (+1/0) at 3.12 eV; (0/−1) unsettled at 3.56 eV. That study's energy at a charge of 0 isn't plain r²SCAN's, whose self-interaction tends to spread a carrier. The trapped electron's energy is taken from its orbital, as calculated in the same structure without that carrier.", "At a charge of −1, it has 6 H at 2.26 to 2.30 Å. At a charge of +1, it has 1 H at 1.02 Å.", "With self-interaction taken out, the study in r²SCAN traps an electron 1.26 eV from the conduction-band bottom, at a charge of 0. Methods can differ by half an eV or more on such a carrier, even on one structure."], "on_the_method": {"known_error": "This sort of defect wasn't checked systematically, but donors' levels deeper than 0.1 eV were 0.3 eV from measured ones on average, and anion vacancies' 0.5 eV."}}, "run_times": {"this_property": ["Our DFT code, r²SCAN single point (9 atoms, 5×5×5 k-mesh): 6 s on 4 vCPUs (Intel Xeon).", "Our DFT code, HSE06 single point with band energies (9 atoms, 5×5×5 k-mesh, bands at 2 k-points): 15 s on 16 vCPUs (Intel Xeon).", "Our DFT code, r²SCAN single point with band energies (9 atoms, 6×6×6 k-mesh, bands at 4 k-points): 9 s on 4 vCPUs (Intel Xeon).", "Our DFT code, r²SCAN DFPT Γ-point phonons, permittivity and Born charges with their ground state (9 atoms, 5×5×5 k-mesh, further k-points of its own for the field's response): 47 s on 4 vCPUs (Intel Xeon).", "pydefect, finite-size charge corrections, 16 runs: 2 to 3 s each on 4 vCPUs (AMD EPYC), summing to 34 s.", "Its runs, timed or not, include those on the perfect crystal, and the semilocal search for the defect's structures."]}}